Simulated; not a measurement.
{"formula": "Na3NiMn3S8", "space_group": "R-3m", "property": "band gap", "method": {"name": "HSE06, without phonons or spin–orbit coupling", "program": "dft", "known_error": "In our tests HSE06 left no gap in two magnets that are measured to have one of about 1 eV or more."}, "notes": ["The calculation keeps the crystal's symmetry, so it could miss a gap that needs orbitals or charges to order, or atoms to pair.", "The remaining notes are on the crystal's structure and ground state.", "Without a U, r²SCAN can turn an insulating sulfide or selenide with moments into a metal, as r²SCAN did GaV₄S₈ in our tests, though most such metals had no gap in HSE06 either.", "r²SCAN can give a metal moments that are too large, or that the real one lacks, and can choose the wrong order."], "caution": "The crystal's structure or ground state is in some doubt; see the notes after the results.", "values": {"band_gap_eV": 0.0}, "structure": {"cell": {"a": 6.997, "c": 19.874}, "sites": [["Na", "9d", 0.5, 0, 0.5], ["Ni", "3a", 0, 0, 0], ["Mn", "9e", 0.5, 0, 0], ["S", "6c", 0, 0, 0.265], ["S", "18h", 0.1696, 0.8304, 0.6025]], "relaxed_in": "r²SCAN", "starting_structure": "a calculated one from the Alexandria database"}, "ground_state": {"method": "r²SCAN", "program": "dft", "energy_above_hull_meV_per_atom": 60, "band_gap_eV": 0.0, "magnetic_order": "ferrimagnetic", "kind_of_order_is_decided_in_this_method": false}, "notes_on_the_results": {"notes": ["Neither spin has a gap at the Fermi level in HSE06.", "The remaining notes are on the crystal's structure and ground state.", "The magnetic order is undecided, since the lowest states are too close to rank with confidence.", "In its magnetic order, a distortion strains the crystal by up to 1.4% and shifts atoms by up to 0.06 Å, which is averaged out in the structure that is given."]}, "run_times": {"this_property": ["HSE06 single point with band energies, 2 runs (15 atoms, 60 k-points, bands at 8 k-points, spin-polarised): 1.8 min each on 16 vCPUs.", "PBEsol+U single point, 6 runs (15 atoms, 12 k-points, spin-polarised): 10 to 22 s each on 4 vCPUs (Intel Xeon), summing to 1.7 min.", "PBEsol+U search for the lowest filling of the orbitals (15 atoms, 12 k-points, spin-polarised, light settings): 12 s on 4 vCPUs (Intel Xeon).", "Together these used 66 vCPU-minutes."]}}